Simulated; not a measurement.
{"formula": "C11H9ClN2", "space_group": "P-1", "property": "spin–orbit splittings at the band edges", "method": {"name": "r²SCAN with spin–orbit coupling", "program": "dft", "known_error": "In our tests on 11 semiconductors with no atom heavier than tellurium, r²SCAN's split-off energies were typically 5% under the measured ones (in Carrier and Wei, arXiv:cond-mat/0403409), while its gaps are usually too narrow, and its spin splittings have had only one test against measurement (Sakano et al., arXiv:1205.3005)."}, "notes": ["The bands, and so the gap, were made self-consistent with spin–orbit coupling, with no atom moved.", "The crystal has an inversion, which with time reversal keeps every level twofold, so no band's spins are split.", "Coordinates of k are in the reciprocal axes of the conventional cell.", "The remaining notes are on the crystal's structure and ground state.", "In a crystal of molecules, the gap in r²SCAN+rVV10 was typically 35 to 45% narrower than by G₀W₀ in our tests."], "values": {"r²SCAN_gap_without_the_coupling_eV": 2.94, "r²SCAN_gap_with_the_coupling_eV": 2.94, "valence_top_at": "zone-boundary point k = (0, 0, 0.5)", "conduction_bottom_at": "zone-boundary point k = (0.5, 0.5, 0.5)", "valence_spin_splitting_meV": 0, "valence_spin_splitting_coefficient_α_eV_Å": 0, "conduction_spin_splitting_meV": 0, "conduction_spin_splitting_coefficient_α_eV_Å": 0}, "structure": {"cell": {"a": 3.775, "b": 10.66, "c": 12.387, "alpha": 64.93, "beta": 88.11, "gamma": 88.5}, "sites": [["C", "2i", -0.0001, 0.4261, 0.2344], ["C", "2i", 0.0039, 0.6644, 0.088], ["C", "2i", 0.0965, 0.5264, 0.1224], ["C", "2i", 0.1919, 0.5312, 0.6895], ["C", "2i", 0.19, 0.2944, 0.834], ["C", "2i", 0.2186, 0.1229, 0.6937], ["C", "2i", 0.2663, 0.0358, 0.6379], ["C", "2i", 0.2898, 0.3944, 0.721], ["C", "2i", 0.339, 0.0792, 0.8106], ["C", "2i", 0.4303, 0.9069, 0.6977], ["C", "2i", 0.4649, 0.1281, 0.1869], ["H", "2i", 0.0722, 0.3182, 0.2626], ["H", "2i", 0.0884, 0.7429, 0.0019], ["H", "2i", 0.0817, 0.2211, 0.6496], ["H", "2i", 0.171, 0.0681, 0.5482], ["H", "2i", 0.2522, 0.4964, 0.0618], ["H", "2i", 0.3465, 0.1062, 0.9644], ["H", "2i", 0.3408, 0.2283, 0.1354], ["H", "2i", 0.4549, 0.3679, 0.6605], ["H", "2i", 0.47, 0.8358, 0.6567], ["N", "2i", 0.2928, 0.1558, 0.8751], ["N", "2i", 0.495, 0.9544, 0.8692], ["Cl", "2i", 0.3293, 0.6556, 0.5504]], "relaxed_in": "r²SCAN+rVV10", "starting_structure": "a measured one from the Crystallography Open Database"}, "ground_state": {"method": "r²SCAN+rVV10", "program": "dft", "energy_above_hull_meV_per_atom": 247, "magnetic_order": "none"}, "notes_on_the_results": {"notes": ["Without the coupling, neither edge is a threefold level that lies clear of the other bands, so no split-off energy is given."]}, "run_times": {"this_property": ["r²SCAN single point, 2 runs (46 atoms): 5 s (20 k-points) and 14 s (90 k-points) on 16 vCPUs (AMD EPYC).", "r²SCAN single point with band energies, 3 runs (46 atoms, 20 k-points): from 7 s (bands at 15 k-points) to 34 s (bands at 106 k-points) on 16 vCPUs, summing to 52 s.", "r²SCAN+SOC single point with band energies (46 atoms, 20 k-points, with a search for the band edges over many further k-points): 20 s on 16 vCPUs (AMD EPYC).", "Together these used 24 vCPU-minutes."]}}